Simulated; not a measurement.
{"formula": "K2MnSn3O8", "space_group": "R3m", "property": "refractive index and optical absorption", "method": {"name": "r²SCAN+U by independent particles, moved to HSE06's gap, without excitons, local fields, phonons or spin–orbit coupling", "program": "dft", "known_error": "We have no test on magnets, and in our tests on 54 other crystals with direct gaps over 1.2 eV, it missed the refractive index measured below the gap by 3% on average."}, "notes": ["In a magnet one shift for all transitions is crude, and those within an ion's own shell, which colour many such crystals, are missing.", "The onsets share the error of HSE06's gap. In our tests on eight chalcogenides of divalent manganese, HSE06 missed the measured gap by 0.3 eV on average, and was about 1 eV too narrow in the one oxide.", "The remaining notes are on the crystal's structure and ground state.", "In our tests on oxides of divalent Mn or Ni, the gap in r²SCAN with a U was mostly too narrow, by up to 1.8 eV.", "r²SCAN+U can choose the wrong magnetic order, or give one to a crystal that really has none."], "structure": {"cell": {"a": 6.365, "c": 19.548}, "sites": [["K", "3a", 0, 0, 0], ["K", "3a", 0, 0, 0.3537], ["Mn", "3a", 0, 0, 0.5187], ["Sn", "9b", 0.1659, 0.8341, 0.8327], ["O", "3a", 0, 0, 0.2218], ["O", "3a", 0, 0, 0.7772], ["O", "9b", 0.16, 0.84, 0.1144], ["O", "9b", 0.1791, 0.8209, 0.5556]], "relaxed_in": "r²SCAN+U (U = 1.7 eV on Mn)", "starting_structure": "a calculated one from the Alexandria database"}, "values": {"refractive_index_at_long_wavelengths": 1.74, "electronic_permittivity": 3.04, "refractive_index_at_589_nm": 1.78, "refractive_index_at_589_nm_by_polarisation": {"across c": 1.81, "along c": 1.7}, "birefringence_at_long_wavelengths": 0.095, "birefringence_at_589_nm": 0.11, "abbe_number": null, "onset_of_direct_absorption_at_1_per_μm_eV": 4.21, "onset_above_band_gap_eV": 2.02, "onset_of_direct_absorption_at_10_per_μm_eV": 5.08, "direct_absorption_at_589_nm_per_μm": 0, "efficiency_of_an_ideal_solar_cell_0.5_μm_thick_by_direct_absorption_percent": 3.1}, "ground_state": {"method": "r²SCAN+U", "program": "dft", "energy_above_hull_meV_per_atom": 29, "magnetic_order": "antiferromagnetic"}, "notes_on_the_results": {"notes": ["Every transition is moved up by 0.91 eV, which makes the least direct gap 2.19 eV, as in HSE06. That is also its band gap.", "The transition across r²SCAN+U's least direct gap is weak: its Kane energy 2|p|²/m is 0.02 eV, as a mean over polarisations (0.02 across c and 0.00 along c). The first transition at that point whose mean Kane energy is 1 eV or more lies 2.39 eV higher.", "Direct absorption that is under 1 per μm, but can still matter in a thick piece, begins at the least direct gap of 2.19 eV.", "Some polarisation reaches 1 per μm at 4.04 eV, and at 4.53 eV all of them do, a spread of 0.48 eV. By axis, it is first reached at 4.05 eV across c and 4.53 eV along c.", "The mean index rises by 0.0261 from 656 to 486 nm, for an Abbe number of 29.8, which doesn't count, since the crystal absorbs at or near those wavelengths.", "Sunlight (AM1.5G) offers 10.8 mA/cm² above the band gap of 2.19 eV, of which a film 500 nm thick on a mirror, with no reflection at its front, absorbs 1.8. With only the radiative loss of a perfect absorber with that gap, a film's efficiency would be 3.1%."]}, "run_times": {"this_property": ["HSE06 single point with band energies (28 atoms, 24 k-points, bands at 4 k-points, spin-polarised): 5.0 min on 16 vCPUs (Intel Xeon).", "r²SCAN+U single point with independent-particle optics (28 atoms, 100 k-points, 226 bands, k·p interpolation between the k-points, spin-polarised): 4.2 min on 16 vCPUs (Intel Xeon).", "r²SCAN+U single point with independent-particle optics (28 atoms, 100 k-points, 1 k-point for the optics, 48 empty bands, spin-polarised): 2.8 min on 16 vCPUs (Intel Xeon).", "Together these used 3.2 vCPU-hours."]}}